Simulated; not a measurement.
{"material": "amorphous Nb₀.₆P₀.₄O₂.₅ on 4H-SiC", "family": "amorphous insulators on GaN and silicon carbide", "design": {"channel": "4H-SiC", "host": "Nb", "guest": "P", "share": 0.4, "nitrogen": 0}, "what": "one periodic stack of amorphous Nb₀.₆P₀.₄O₂.₅ and 4H-SiC(0001), with two interfaces", "formula": "Nb17C120H24O82P11Si120", "method": "Quenched from the melt with the learned potential PET-MAD, and partly relaxed in r²SCAN with the channel's inner planes held. The barriers use this stack's line-up, HSE06 edges for the channel, and dielectric-dependent PBE0 edges for the vibrating glass. The channel is two mirrored halves, whose backs are capped with hydrogen and face each other across a gap.", "check_against_measurements": {"summary": "Barriers for holes were compared with 18 photoemission values from three groups, mostly of simple oxides on GaN. A change of insulator within one group's values was 0.63 eV off, against 1.03 eV for predicting no change, but among the metal oxides alone it was hardly better than predicting no change. Barriers for electrons failed the same check (1.6 eV off, no better than no change), and oxynitrides, the interface's own dipole and the other properties are unchecked.", "properties": {"barrier for holes": {"bar": "missed, with an error in a change of 0.63 eV, where 0.5 was allowed and predicting no change gives 1.03", "least_change_taken_as_resolved": "0.65 eV"}}, "failed": {"barrier for electrons": "an error in a change of 1.63 eV, against a bar of 0.50 and 1.60 for predicting no change"}}, "known_limit": "Against 12 measured cases on GaN and SiC, ten of this method's conduction edges were within about 0.8 eV, as often high as low. MgO's was about 3 eV too low, and that of an oxide of Al and Ti 1.5 eV too high. So a change in the barrier for electrons between insulators was no better than predicting none.", "caveats": ["By our own rule, a cell is partly crystallised if its cations' strongest Bragg peak is over half a perfect crystal's. Glassy ones have 0.15 to 0.4 of it, and some lie between.", "The hybrid's gaps of these glasses can miss those of real films by about 2 eV either way. Silica's is 9.9 eV against a measured 8.9 (Afanas'ev and Stesmans, 2000), and MgO's barriers on GaN are 2.3 eV for holes and 0.1 for electrons, against a measured 1.2 and 2.8 (Supardan and colleagues, 2019)."], "quench_ps": 13.8, "partly_crystallised": false, "strongest_bragg_peak_of_the_cations": 0.249, "barriers_ev": {"electrons": 0.227, "holes": 2.392}, "r2scan_gap_at_one_k_point_ev": 2.042, "largest_force_left_ev_angstrom": 0.117, "structure_from_learned_potential": {"lattice_angstrom": [[9.228, 5.328, 0.0], [-9.228, 5.328, 0.0], [0.0, 0.0, 47.918]], "sites_fractional": [["Si", 0.0032, 0.5002, 0.5705], ["Si", 0.1646, 0.831, 0.5693], ["Si", 0.0109, 0.0069, 0.5731], ["Si", 0.162, 0.3411, 0.5737], ["Si", 0.3341, 0.6686, 0.5698], ["Si", 0.3323, 0.1758, 0.5707], ["Si", 0.4979, 0.5075, 0.5736], ["Si", 0.6704, 0.837, 0.5721], ["Si", 0.487, 0.9973, 0.5736], ["Si", 0.6704, 0.3417, 0.5737], ["Si", 0.832, 0.6637, 0.5729], ["Si", 0.8316, 0.1646, 0.5728], ["C", 0.1677, 0.6677, 0.557], ["C", 0.3291, 0.0041, 0.5585], ["C", 0.1668, 0.1744, 0.5587], ["C", 0.3322, 0.501, 0.5584], ["C", 0.5021, 0.8395, 0.559], ["C", 0.5032, 0.3404, 0.5603], ["C", 0.6677, 0.6681, 0.5596], ["C", 0.839, 0.0017, 0.5595], ["C", 0.6607, 0.1669, 0.5618], ["C", 0.8346, 0.5015, 0.5588], ["C", 0.9972, 0.833, 0.5598], ["C", 0.995, 0.3309, 0.5581], ["Si", 0.1668, 0.6664, 0.5184], ["Si", 0.3331, 0.0009, 0.5191], ["Si", 0.166, 0.1683, 0.5195], ["Si", 0.333, 0.4995, 0.5194], ["Si", 0.5007, 0.8351, 0.5195], ["Si", 0.501, 0.3352, 0.52], ["Si", 0.6667, 0.6667, 0.5198], ["Si", 0.8351, 0.0005, 0.5198], ["Si", 0.6653, 0.1667, 0.5205], ["Si", 0.833, 0.4999, 0.5194], ["Si", 0.9985, 0.8331, 0.5196], ["Si", 0.9992, 0.3323, 0.5193], ["C", 0.1667, 0.5, 0.5063], ["C", 0.3333, 0.8333, 0.5063], ["C", 0.1667, 1.0, 0.5063], ["C", 0.3333, 0.3333, 0.5063], ["C", 0.5, 0.6667, 0.5063], ["C", 0.5, 0.1667, 0.5063], ["C", 0.6667, 0.5, 0.5063], ["C", 0.8333, 0.8333, 0.5063], ["C", 0.6667, 1.0, 0.5063], ["C", 0.8333, 0.3333, 0.5063], ["C", 0.0, 0.6667, 0.5063], ["C", 0.0, 0.1667, 0.5063], ["Si", 0.1667, 0.5, 0.4668], ["Si", 0.3333, 0.8333, 0.4668], ["Si", 0.1667, 1.0, 0.4668], ["Si", 0.3333, 0.3333, 0.4668], ["Si", 0.5, 0.6667, 0.4668], ["Si", 0.5, 0.1667, 0.4668], ["Si", 0.6667, 0.5, 0.4668], ["Si", 0.8333, 0.8333, 0.4668], ["Si", 0.6667, 1.0, 0.4668], ["Si", 0.8333, 0.3333, 0.4668], ["Si", 0.0, 0.6667, 0.4668], ["Si", 0.0, 0.1667, 0.4668], ["C", 0.1667, 0.6667, 0.4536], ["C", 0.3333, 0.0, 0.4536], ["C", 0.1667, 0.1667, 0.4536], ["C", 0.3333, 0.5, 0.4536], ["C", 0.5, 0.8333, 0.4536], ["C", 0.5, 0.3333, 0.4536], ["C", 0.6667, 0.6667, 0.4536], ["C", 0.8333, 0.0, 0.4536], ["C", 0.6667, 0.1667, 0.4536], ["C", 0.8333, 0.5, 0.4536], ["C", 0.0, 0.8333, 0.4536], ["C", 0.0, 0.3333, 0.4536], ["Si", 0.1667, 0.6667, 0.4142], ["Si", 0.3333, 0.0, 0.4142], ["Si", 0.1667, 0.1667, 0.4142], ["Si", 0.3333, 0.5, 0.4142], ["Si", 0.5, 0.8333, 0.4142], ["Si", 0.5, 0.3333, 0.4142], ["Si", 0.6667, 0.6667, 0.4142], ["Si", 0.8333, 0.0, 0.4142], ["Si", 0.6667, 0.1667, 0.4142], ["Si", 0.8333, 0.5, 0.4142], ["Si", 0.0, 0.8333, 0.4142], ["Si", 0.0, 0.3333, 0.4142], ["C", 1.0, 0.5, 0.4012], ["C", 0.1667, 0.8333, 0.4012], ["C", 0.0, 0.0, 0.4012], ["C", 0.1667, 0.3333, 0.4012], ["C", 0.3333, 0.6667, 0.4012], ["C", 0.3333, 0.1667, 0.4012], ["C", 0.5, 0.5, 0.4012], ["C", 0.6667, 0.8333, 0.4012], ["C", 0.5, 1.0, 0.4012], ["C", 0.6667, 0.3333, 0.4012], ["C", 0.8333, 0.6667, 0.4012], ["C", 0.8333, 0.1667, 0.4012], ["Si", 1.0, 0.5, 0.3617], ["Si", 0.1667, 0.8333, 0.3617], ["Si", 0.0, 0.0, 0.3617], ["Si", 0.1667, 0.3333, 0.3617], ["Si", 0.3333, 0.6667, 0.3617], ["Si", 0.3333, 0.1667, 0.3617], ["Si", 0.5, 0.5, 0.3617], ["Si", 0.6667, 0.8333, 0.3617], ["Si", 0.5, 1.0, 0.3617], ["Si", 0.6667, 0.3333, 0.3617], ["Si", 0.8333, 0.6667, 0.3617], ["Si", 0.8333, 0.1667, 0.3617], ["C", 0.1667, 0.6667, 0.3486], ["C", 0.3333, 0.0, 0.3486], ["C", 0.1667, 0.1667, 0.3486], ["C", 0.3333, 0.5, 0.3486], ["C", 0.5, 0.8333, 0.3486], ["C", 0.5, 0.3333, 0.3486], ["C", 0.6667, 0.6667, 0.3486], ["C", 0.8333, 0.0, 0.3486], ["C", 0.6667, 0.1667, 0.3486], ["C", 0.8333, 0.5, 0.3486], ["C", 0.0, 0.8333, 0.3486], ["C", 0.0, 0.3333, 0.3486], ["H", 0.1667, 0.6667, 0.3262], ["H", 0.3333, 0.0, 0.3262], ["H", 0.1667, 0.1667, 0.3262], ["H", 0.3333, 0.5, 0.3262], ["H", 0.5, 0.8333, 0.3262], ["H", 0.5, 0.3333, 0.3262], ["H", 0.6667, 0.6667, 0.3262], ["H", 0.8333, 0.0, 0.3262], ["H", 0.6667, 0.1667, 0.3262], ["H", 0.8333, 0.5, 0.3262], ["H", 0.0, 0.8333, 0.3262], ["H", 0.0, 0.3333, 0.3262], ["Si", 0.9969, 0.4985, 0.0006], ["Si", 0.1579, 0.8336, 0.9986], ["Si", 0.0001, 0.9976, 0.0016], ["Si", 0.1678, 0.3338, 0.9999], ["Si", 0.3332, 0.6688, 0.0016], ["Si", 0.3339, 0.1726, 0.9991], ["Si", 0.5047, 0.504, 0.9984], ["Si", 0.6609, 0.8322, 0.0014], ["Si", 0.4992, 0.9988, 0.0011], ["Si", 0.6713, 0.336, 0.9986], ["Si", 0.83, 0.6621, 0.0027], ["Si", 0.8354, 0.1669, 0.9984], ["C", 0.1653, 0.6694, 0.0121], ["C", 0.3305, 0.0002, 0.0112], ["C", 0.1655, 0.1664, 0.0137], ["C", 0.3353, 0.5018, 0.0124], ["C", 0.4983, 0.834, 0.015], ["C", 0.5026, 0.3363, 0.0122], ["C", 0.6653, 0.6689, 0.0138], ["C", 0.8318, 0.999, 0.0122], ["C", 0.6673, 0.1654, 0.0121], ["C", 0.8333, 0.4985, 0.0148], ["C", 0.9975, 0.8318, 0.0144], ["C", 0.9997, 0.3322, 0.0128], ["Si", 0.1662, 0.6676, 0.0523], ["Si", 0.3325, 1.0, 0.0519], ["Si", 0.1667, 0.1669, 0.0527], ["Si", 0.334, 0.5001, 0.0522], ["Si", 0.4999, 0.8334, 0.0535], ["Si", 0.5007, 0.3342, 0.0518], ["Si", 0.6658, 0.6667, 0.0529], ["Si", 0.833, 0.0001, 0.0524], ["Si", 0.6673, 0.1669, 0.052], ["Si", 0.833, 0.4992, 0.0531], ["Si", 0.0002, 0.8331, 0.0532], ["Si", 0.9994, 0.3326, 0.0523], ["C", 0.1667, 0.5, 0.0656], ["C", 0.3333, 0.8333, 0.0656], ["C", 0.1667, 1.0, 0.0656], ["C", 0.3333, 0.3333, 0.0656], ["C", 0.5, 0.6667, 0.0656], ["C", 0.5, 0.1667, 0.0656], ["C", 0.6667, 0.5, 0.0656], ["C", 0.8333, 0.8333, 0.0656], ["C", 0.6667, 1.0, 0.0656], ["C", 0.8333, 0.3333, 0.0656], ["C", 0.0, 0.6667, 0.0656], ["C", 0.0, 0.1667, 0.0656], ["Si", 0.1667, 0.5, 0.1051], ["Si", 0.3333, 0.8333, 0.1051], ["Si", 0.1667, 1.0, 0.1051], ["Si", 0.3333, 0.3333, 0.1051], ["Si", 0.5, 0.6667, 0.1051], ["Si", 0.5, 0.1667, 0.1051], ["Si", 0.6667, 0.5, 0.1051], ["Si", 0.8333, 0.8333, 0.1051], ["Si", 0.6667, 1.0, 0.1051], ["Si", 0.8333, 0.3333, 0.1051], ["Si", 0.0, 0.6667, 0.1051], ["Si", 0.0, 0.1667, 0.1051], ["C", 0.1667, 0.6667, 0.1183], ["C", 0.3333, 0.0, 0.1183], ["C", 0.1667, 0.1667, 0.1183], ["C", 0.3333, 0.5, 0.1183], ["C", 0.5, 0.8333, 0.1183], ["C", 0.5, 0.3333, 0.1183], ["C", 0.6667, 0.6667, 0.1183], ["C", 0.8333, 0.0, 0.1183], ["C", 0.6667, 0.1667, 0.1183], ["C", 0.8333, 0.5, 0.1183], ["C", 0.0, 0.8333, 0.1183], ["C", 0.0, 0.3333, 0.1183], ["Si", 0.1667, 0.6667, 0.1576], ["Si", 0.3333, 0.0, 0.1576], ["Si", 0.1667, 0.1667, 0.1576], ["Si", 0.3333, 0.5, 0.1576], ["Si", 0.5, 0.8333, 0.1576], ["Si", 0.5, 0.3333, 0.1576], ["Si", 0.6667, 0.6667, 0.1576], ["Si", 0.8333, 0.0, 0.1576], ["Si", 0.6667, 0.1667, 0.1576], ["Si", 0.8333, 0.5, 0.1576], ["Si", 0.0, 0.8333, 0.1576], ["Si", 0.0, 0.3333, 0.1576], ["C", 1.0, 0.5, 0.1707], ["C", 0.1667, 0.8333, 0.1707], ["C", 0.0, 0.0, 0.1707], ["C", 0.1667, 0.3333, 0.1707], ["C", 0.3333, 0.6667, 0.1707], ["C", 0.3333, 0.1667, 0.1707], ["C", 0.5, 0.5, 0.1707], ["C", 0.6667, 0.8333, 0.1707], ["C", 0.5, 1.0, 0.1707], ["C", 0.6667, 0.3333, 0.1707], ["C", 0.8333, 0.6667, 0.1707], ["C", 0.8333, 0.1667, 0.1707], ["Si", 1.0, 0.5, 0.2102], ["Si", 0.1667, 0.8333, 0.2102], ["Si", 0.0, 0.0, 0.2102], ["Si", 0.1667, 0.3333, 0.2102], ["Si", 0.3333, 0.6667, 0.2102], ["Si", 0.3333, 0.1667, 0.2102], ["Si", 0.5, 0.5, 0.2102], ["Si", 0.6667, 0.8333, 0.2102], ["Si", 0.5, 1.0, 0.2102], ["Si", 0.6667, 0.3333, 0.2102], ["Si", 0.8333, 0.6667, 0.2102], ["Si", 0.8333, 0.1667, 0.2102], ["C", 0.1667, 0.6667, 0.2233], ["C", 0.3333, 0.0, 0.2233], ["C", 0.1667, 0.1667, 0.2233], ["C", 0.3333, 0.5, 0.2233], ["C", 0.5, 0.8333, 0.2233], ["C", 0.5, 0.3333, 0.2233], ["C", 0.6667, 0.6667, 0.2233], ["C", 0.8333, 0.0, 0.2233], ["C", 0.6667, 0.1667, 0.2233], ["C", 0.8333, 0.5, 0.2233], ["C", 0.0, 0.8333, 0.2233], ["C", 0.0, 0.3333, 0.2233], ["H", 0.1667, 0.6667, 0.2457], ["H", 0.3333, 0.0, 0.2457], ["H", 0.1667, 0.1667, 0.2457], ["H", 0.3333, 0.5, 0.2457], ["H", 0.5, 0.8333, 0.2457], ["H", 0.5, 0.3333, 0.2457], ["H", 0.6667, 0.6667, 0.2457], ["H", 0.8333, 0.0, 0.2457], ["H", 0.6667, 0.1667, 0.2457], ["H", 0.8333, 0.5, 0.2457], ["H", 0.0, 0.8333, 0.2457], ["H", 0.0, 0.3333, 0.2457], ["O", 0.0894, 0.9182, 0.8], ["O", 0.6575, 0.6978, 0.7187], ["O", 0.8389, 0.9637, 0.657], ["P", 0.7809, 0.5074, 0.6285], ["O", 0.5656, 0.4018, 0.7091], ["O", 0.831, 0.6414, 0.608], ["O", 0.2497, 0.0046, 0.6392], ["O", 0.6967, 0.3442, 0.966], ["O", 0.1859, 0.1938, 0.6492], ["O", 0.8647, 0.6417, 0.7752], ["O", 0.0846, 0.5338, 0.6837], ["P", 0.7696, 0.4744, 0.7742], ["O", 0.8952, 0.5001, 0.6452], ["O", 0.5446, 0.1346, 0.7134], ["P", 0.9239, 0.2189, 0.7491], ["O", 0.368, 0.1016, 0.8027], ["Nb", 0.4471, 0.6474, 0.6327], ["Nb", 0.8332, 0.2485, 0.8129], ["O", 0.3257, 0.1922, 0.6049], ["O", 0.3989, 0.6658, 0.7139], ["O", 0.6037, 0.4132, 0.7743], ["O", 0.0402, 0.8971, 0.7403], ["Nb", 0.693, 0.1178, 0.6978], ["O", 0.9963, 0.596, 0.916], ["O", 0.5548, 0.6528, 0.6749], ["P", 0.2876, 0.8916, 0.6258], ["O", 0.1511, 0.3563, 0.6067], ["O", 0.1558, 0.0139, 0.9258], ["O", 0.247, 0.271, 0.8084], ["P", 0.4125, 0.0057, 0.7858], ["O", 0.9954, 0.4972, 0.9672], ["O", 0.6475, 0.2187, 0.8357], ["Nb", 0.064, 0.7958, 0.7642], ["O", 0.6353, 0.7158, 0.9107], ["O", 0.8556, 0.285, 0.9199], ["P", 0.1973, 0.1108, 0.6265], ["O", 0.7072, 0.4912, 0.9201], ["O", 0.3218, 0.4679, 0.7545], ["O", 0.8401, 0.1153, 0.7258], ["P", 0.8619, 0.1524, 0.931], ["O", 0.5345, 0.107, 0.7669], ["Nb", 0.6921, 0.6308, 0.9376], ["O", 0.6734, 0.8362, 0.6058], ["O", 0.0113, 0.1741, 0.9245], ["O", 0.0252, 0.3379, 0.8106], ["O", 0.1664, 0.8207, 0.6033], ["O", 0.7896, 0.4182, 0.7462], ["Nb", 0.6821, 0.568, 0.6911], ["O", 0.793, 0.0381, 0.8155], ["O", 0.3422, 0.6741, 0.6035], ["O", 0.5177, 0.9814, 0.8722], ["O", 0.8196, 0.1408, 0.6061], ["O", 0.3252, 0.1847, 0.9659], ["Nb", 0.5269, 0.2636, 0.7414], ["O", 0.6275, 0.8266, 0.966], ["O", 0.8782, 0.1996, 0.8539], ["P", 0.8628, 0.0547, 0.8447], ["O", 0.4682, 0.7071, 0.8672], ["O", 0.6641, 0.1053, 0.6604], ["O", 0.298, 0.0717, 0.8523], ["O", 0.6868, 0.3718, 0.6089], ["O", 0.2755, 0.7907, 0.6476], ["Nb", 0.3136, 0.6544, 0.7526], ["Nb", 0.19, 0.3704, 0.7824], ["Nb", 0.1831, 0.0802, 0.8223], ["O", 0.7701, 0.9294, 0.8643], ["O", 0.0179, 0.5031, 0.6035], ["O", 0.8153, 0.4178, 0.7996], ["O", 0.3554, 0.6968, 0.9672], ["O", 0.4656, 0.8217, 0.9232], ["O", 0.8195, 0.3215, 0.6987], ["O", 0.1784, 0.3337, 0.9665], ["Nb", 0.7278, 0.995, 0.636], ["O", 0.9086, 0.8008, 0.9289], ["Nb", 0.4749, 0.0616, 0.8434], ["O", 0.1099, 0.6624, 0.7414], ["Nb", 0.9694, 0.5036, 0.7119], ["O", 0.6799, 0.52, 0.6507], ["O", 0.348, 0.202, 0.7467], ["Nb", 0.2116, 0.2223, 0.9374], ["O", 0.5319, 0.5309, 0.9647], ["O", 0.8209, 0.6504, 0.9694], ["O", 0.4381, 0.9769, 0.6084], ["O", 0.7408, 0.016, 0.9196], ["Nb", 0.0768, 0.4445, 0.6381], ["Nb", 0.8674, 0.4574, 0.9355], ["O", 0.0562, 0.0187, 0.6075], ["O", 0.4957, 0.53, 0.6074], ["P", 0.489, 0.8302, 0.9537], ["O", 0.8171, 0.2001, 0.7728], ["O", 0.2847, 0.8797, 0.7709], ["O", 0.5352, 0.8336, 0.6463], ["O", 0.4741, 0.7813, 0.7664], ["O", 0.0163, 0.3786, 0.7395], ["O", 0.2104, 0.5564, 0.7871], ["O", 0.0044, 0.9865, 0.9671], ["O", 0.0128, 0.0609, 0.8418], ["O", 0.0414, 0.1938, 0.7632], ["O", 0.4989, 0.9701, 0.9664], ["P", 0.5532, 0.7361, 0.7024], ["P", 0.0447, 0.8987, 0.9448], ["O", 0.1236, 0.8357, 0.9639], ["O", 0.6142, 0.8983, 0.7009], ["O", 0.3336, 0.3408, 0.9144], ["O", 0.2815, 0.5244, 0.6514], ["O", 0.8451, 0.157, 0.9642], ["Nb", 0.5904, 0.841, 0.8879], ["O", 0.866, 0.6129, 0.7014], ["O", 0.4627, 0.9444, 0.8107], ["O", 0.9643, 0.2796, 0.6524]]}, "structure_after_r2scan": {"lattice_angstrom": [[9.228, 5.328, 0.0], [-9.228, 5.328, 0.0], [0.0, 0.0, 47.918]], "sites_fractional": [["Si", 0.004, 0.4984, 0.5702], ["Si", 0.1658, 0.8293, 0.5695], ["Si", 0.0113, 0.0047, 0.5727], ["Si", 0.1623, 0.3382, 0.573], ["Si", 0.3348, 0.667, 0.5699], ["Si", 0.3327, 0.1735, 0.5706], ["Si", 0.4986, 0.5052, 0.5732], ["Si", 0.6711, 0.8351, 0.5719], ["Si", 0.4887, 0.9965, 0.5732], ["Si", 0.671, 0.3389, 0.573], ["Si", 0.8327, 0.6613, 0.5727], ["Si", 0.8312, 0.1621, 0.5724], ["C", 0.1686, 0.6666, 0.557], ["C", 0.3298, 0.0025, 0.5584], ["C", 0.1674, 0.1723, 0.5584], ["C", 0.3326, 0.4995, 0.5583], ["C", 0.5026, 0.8378, 0.559], ["C", 0.5035, 0.3383, 0.5602], ["C", 0.6685, 0.6665, 0.5594], ["C", 0.8395, 1.0, 0.5594], ["C", 0.6615, 0.1654, 0.5613], ["C", 0.8355, 0.4999, 0.5585], ["C", 0.9981, 0.8311, 0.5599], ["C", 0.9949, 0.3288, 0.5579], ["Si", 0.167, 0.6662, 0.5185], ["Si", 0.3331, 0.0005, 0.5191], ["Si", 0.1661, 0.168, 0.5194], ["Si", 0.333, 0.4993, 0.5194], ["Si", 0.5008, 0.8347, 0.5195], ["Si", 0.5009, 0.3348, 0.5199], ["Si", 0.667, 0.6663, 0.5198], ["Si", 0.8354, 0.0001, 0.5198], ["Si", 0.6653, 0.1663, 0.5203], ["Si", 0.8333, 0.4996, 0.5193], ["Si", 0.9986, 0.8326, 0.5196], ["Si", 0.999, 0.3319, 0.5193], ["C", 0.1667, 0.5, 0.5063], ["C", 0.3333, 0.8333, 0.5063], ["C", 0.1667, 1.0, 0.5063], ["C", 0.3333, 0.3333, 0.5063], ["C", 0.5, 0.6667, 0.5063], ["C", 0.5, 0.1667, 0.5063], ["C", 0.6667, 0.5, 0.5063], ["C", 0.8333, 0.8333, 0.5063], ["C", 0.6667, 1.0, 0.5063], ["C", 0.8333, 0.3333, 0.5063], ["C", 0.0, 0.6667, 0.5063], ["C", 0.0, 0.1667, 0.5063], ["Si", 0.1667, 0.5, 0.4668], ["Si", 0.3333, 0.8333, 0.4668], ["Si", 0.1667, 1.0, 0.4668], ["Si", 0.3333, 0.3333, 0.4668], ["Si", 0.5, 0.6667, 0.4668], ["Si", 0.5, 0.1667, 0.4668], ["Si", 0.6667, 0.5, 0.4668], ["Si", 0.8333, 0.8333, 0.4668], ["Si", 0.6667, 1.0, 0.4668], ["Si", 0.8333, 0.3333, 0.4668], ["Si", 0.0, 0.6667, 0.4668], ["Si", 0.0, 0.1667, 0.4668], ["C", 0.1667, 0.6667, 0.4536], ["C", 0.3333, 0.0, 0.4536], ["C", 0.1667, 0.1667, 0.4536], ["C", 0.3333, 0.5, 0.4536], ["C", 0.5, 0.8333, 0.4536], ["C", 0.5, 0.3333, 0.4536], ["C", 0.6667, 0.6667, 0.4536], ["C", 0.8333, 0.0, 0.4536], ["C", 0.6667, 0.1667, 0.4536], ["C", 0.8333, 0.5, 0.4536], ["C", 0.0, 0.8333, 0.4536], ["C", 0.0, 0.3333, 0.4536], ["Si", 0.1667, 0.6667, 0.4142], ["Si", 0.3333, 0.0, 0.4142], ["Si", 0.1667, 0.1667, 0.4142], ["Si", 0.3333, 0.5, 0.4142], ["Si", 0.5, 0.8333, 0.4142], ["Si", 0.5, 0.3333, 0.4142], ["Si", 0.6667, 0.6667, 0.4142], ["Si", 0.8333, 0.0, 0.4142], ["Si", 0.6667, 0.1667, 0.4142], ["Si", 0.8333, 0.5, 0.4142], ["Si", 0.0, 0.8333, 0.4142], ["Si", 0.0, 0.3333, 0.4142], ["C", 1.0, 0.5, 0.4012], ["C", 0.1667, 0.8333, 0.4012], ["C", 0.0, 0.0, 0.4012], ["C", 0.1667, 0.3333, 0.4012], ["C", 0.3333, 0.6667, 0.4012], ["C", 0.3333, 0.1667, 0.4012], ["C", 0.5, 0.5, 0.4012], ["C", 0.6667, 0.8333, 0.4012], ["C", 0.5, 1.0, 0.4012], ["C", 0.6667, 0.3333, 0.4012], ["C", 0.8333, 0.6667, 0.4012], ["C", 0.8333, 0.1667, 0.4012], ["Si", 1.0, 0.5, 0.3617], ["Si", 0.1667, 0.8333, 0.3617], ["Si", 0.0, 0.0, 0.3617], ["Si", 0.1667, 0.3333, 0.3617], ["Si", 0.3333, 0.6667, 0.3617], ["Si", 0.3333, 0.1667, 0.3617], ["Si", 0.5, 0.5, 0.3617], ["Si", 0.6667, 0.8333, 0.3617], ["Si", 0.5, 1.0, 0.3617], ["Si", 0.6667, 0.3333, 0.3617], ["Si", 0.8333, 0.6667, 0.3617], ["Si", 0.8333, 0.1667, 0.3617], ["C", 0.1667, 0.6667, 0.3486], ["C", 0.3333, 0.0, 0.3486], ["C", 0.1667, 0.1667, 0.3486], ["C", 0.3333, 0.5, 0.3486], ["C", 0.5, 0.8333, 0.3486], ["C", 0.5, 0.3333, 0.3486], ["C", 0.6667, 0.6667, 0.3486], ["C", 0.8333, 0.0, 0.3486], ["C", 0.6667, 0.1667, 0.3486], ["C", 0.8333, 0.5, 0.3486], ["C", 0.0, 0.8333, 0.3486], ["C", 0.0, 0.3333, 0.3486], ["H", 0.1667, 0.6667, 0.3262], ["H", 0.3333, 0.0, 0.3262], ["H", 0.1667, 0.1667, 0.3262], ["H", 0.3333, 0.5, 0.3262], ["H", 0.5, 0.8333, 0.3262], ["H", 0.5, 0.3333, 0.3262], ["H", 0.6667, 0.6667, 0.3262], ["H", 0.8333, 0.0, 0.3262], ["H", 0.6667, 0.1667, 0.3262], ["H", 0.8333, 0.5, 0.3262], ["H", 0.0, 0.8333, 0.3262], ["H", 0.0, 0.3333, 0.3262], ["Si", 0.9969, 0.4971, 0.0004], ["Si", 0.1577, 0.8322, 0.9987], ["Si", 0.9995, 0.9964, 0.0016], ["Si", 0.1676, 0.3327, 0.9996], ["Si", 0.3321, 0.6668, 0.0016], ["Si", 0.3337, 0.1708, 0.999], ["Si", 0.5038, 0.502, 0.9985], ["Si", 0.6607, 0.8308, 0.0014], ["Si", 0.4987, 0.9973, 0.0008], ["Si", 0.6707, 0.334, 0.9986], ["Si", 0.83, 0.6608, 0.0027], ["Si", 0.8348, 0.1652, 0.9984], ["C", 0.1647, 0.668, 0.012], ["C", 0.3304, 0.9989, 0.0111], ["C", 0.1651, 0.1652, 0.0134], ["C", 0.3347, 0.5005, 0.0124], ["C", 0.4978, 0.8327, 0.0148], ["C", 0.5022, 0.3346, 0.0121], ["C", 0.6652, 0.6677, 0.0137], ["C", 0.8315, 0.9978, 0.0121], ["C", 0.6668, 0.1637, 0.0119], ["C", 0.8333, 0.4973, 0.0146], ["C", 0.9971, 0.8308, 0.0142], ["C", 0.9993, 0.3309, 0.0125], ["Si", 0.166, 0.6673, 0.0522], ["Si", 0.3325, 0.9997, 0.0518], ["Si", 0.1666, 0.1667, 0.0525], ["Si", 0.3339, 0.4998, 0.0522], ["Si", 0.4998, 0.8332, 0.0534], ["Si", 0.5007, 0.3339, 0.0518], ["Si", 0.6659, 0.6665, 0.0528], ["Si", 0.8329, 0.9997, 0.0523], ["Si", 0.6671, 0.1665, 0.0519], ["Si", 0.8331, 0.4989, 0.053], ["Si", 1.0, 0.8328, 0.0531], ["Si", 0.9994, 0.3323, 0.0521], ["C", 0.1667, 0.5, 0.0656], ["C", 0.3333, 0.8333, 0.0656], ["C", 0.1667, 1.0, 0.0656], ["C", 0.3333, 0.3333, 0.0656], ["C", 0.5, 0.6667, 0.0656], ["C", 0.5, 0.1667, 0.0656], ["C", 0.6667, 0.5, 0.0656], ["C", 0.8333, 0.8333, 0.0656], ["C", 0.6667, 1.0, 0.0656], ["C", 0.8333, 0.3333, 0.0656], ["C", 0.0, 0.6667, 0.0656], ["C", 0.0, 0.1667, 0.0656], ["Si", 0.1667, 0.5, 0.1051], ["Si", 0.3333, 0.8333, 0.1051], ["Si", 0.1667, 1.0, 0.1051], ["Si", 0.3333, 0.3333, 0.1051], ["Si", 0.5, 0.6667, 0.1051], ["Si", 0.5, 0.1667, 0.1051], ["Si", 0.6667, 0.5, 0.1051], ["Si", 0.8333, 0.8333, 0.1051], ["Si", 0.6667, 1.0, 0.1051], ["Si", 0.8333, 0.3333, 0.1051], ["Si", 0.0, 0.6667, 0.1051], ["Si", 0.0, 0.1667, 0.1051], ["C", 0.1667, 0.6667, 0.1183], ["C", 0.3333, 0.0, 0.1183], ["C", 0.1667, 0.1667, 0.1183], ["C", 0.3333, 0.5, 0.1183], ["C", 0.5, 0.8333, 0.1183], ["C", 0.5, 0.3333, 0.1183], ["C", 0.6667, 0.6667, 0.1183], ["C", 0.8333, 0.0, 0.1183], ["C", 0.6667, 0.1667, 0.1183], ["C", 0.8333, 0.5, 0.1183], ["C", 0.0, 0.8333, 0.1183], ["C", 0.0, 0.3333, 0.1183], ["Si", 0.1667, 0.6667, 0.1576], ["Si", 0.3333, 0.0, 0.1576], ["Si", 0.1667, 0.1667, 0.1576], ["Si", 0.3333, 0.5, 0.1576], ["Si", 0.5, 0.8333, 0.1576], ["Si", 0.5, 0.3333, 0.1576], ["Si", 0.6667, 0.6667, 0.1576], ["Si", 0.8333, 0.0, 0.1576], ["Si", 0.6667, 0.1667, 0.1576], ["Si", 0.8333, 0.5, 0.1576], ["Si", 0.0, 0.8333, 0.1576], ["Si", 0.0, 0.3333, 0.1576], ["C", 1.0, 0.5, 0.1707], ["C", 0.1667, 0.8333, 0.1707], ["C", 0.0, 0.0, 0.1707], ["C", 0.1667, 0.3333, 0.1707], ["C", 0.3333, 0.6667, 0.1707], ["C", 0.3333, 0.1667, 0.1707], ["C", 0.5, 0.5, 0.1707], ["C", 0.6667, 0.8333, 0.1707], ["C", 0.5, 1.0, 0.1707], ["C", 0.6667, 0.3333, 0.1707], ["C", 0.8333, 0.6667, 0.1707], ["C", 0.8333, 0.1667, 0.1707], ["Si", 1.0, 0.5, 0.2102], ["Si", 0.1667, 0.8333, 0.2102], ["Si", 0.0, 0.0, 0.2102], ["Si", 0.1667, 0.3333, 0.2102], ["Si", 0.3333, 0.6667, 0.2102], ["Si", 0.3333, 0.1667, 0.2102], ["Si", 0.5, 0.5, 0.2102], ["Si", 0.6667, 0.8333, 0.2102], ["Si", 0.5, 1.0, 0.2102], ["Si", 0.6667, 0.3333, 0.2102], ["Si", 0.8333, 0.6667, 0.2102], ["Si", 0.8333, 0.1667, 0.2102], ["C", 0.1667, 0.6667, 0.2233], ["C", 0.3333, 0.0, 0.2233], ["C", 0.1667, 0.1667, 0.2233], ["C", 0.3333, 0.5, 0.2233], ["C", 0.5, 0.8333, 0.2233], ["C", 0.5, 0.3333, 0.2233], ["C", 0.6667, 0.6667, 0.2233], ["C", 0.8333, 0.0, 0.2233], ["C", 0.6667, 0.1667, 0.2233], ["C", 0.8333, 0.5, 0.2233], ["C", 0.0, 0.8333, 0.2233], ["C", 0.0, 0.3333, 0.2233], ["H", 0.1667, 0.6667, 0.2457], ["H", 0.3333, 0.0, 0.2457], ["H", 0.1667, 0.1667, 0.2457], ["H", 0.3333, 0.5, 0.2457], ["H", 0.5, 0.8333, 0.2457], ["H", 0.5, 0.3333, 0.2457], ["H", 0.6667, 0.6667, 0.2457], ["H", 0.8333, 0.0, 0.2457], ["H", 0.6667, 0.1667, 0.2457], ["H", 0.8333, 0.5, 0.2457], ["H", 0.0, 0.8333, 0.2457], ["H", 0.0, 0.3333, 0.2457], ["O", 0.0958, 0.9111, 0.7998], ["O", 0.654, 0.6707, 0.7187], ["O", 0.849, 0.96, 0.6556], ["P", 0.7826, 0.5, 0.6278], ["O", 0.5723, 0.3772, 0.7077], ["O", 0.8324, 0.6354, 0.6078], ["O", 0.2514, 0.0031, 0.639], ["O", 0.6957, 0.3404, 0.9658], ["O", 0.1846, 0.1899, 0.6489], ["O", 0.8741, 0.6325, 0.7742], ["O", 0.0871, 0.5231, 0.6826], ["P", 0.7803, 0.466, 0.7732], ["O", 0.8963, 0.4912, 0.6444], ["O", 0.5589, 0.1143, 0.7162], ["P", 0.9416, 0.2102, 0.749], ["O", 0.3738, 0.0987, 0.8039], ["Nb", 0.4503, 0.6428, 0.6323], ["Nb", 0.8376, 0.2366, 0.8118], ["O", 0.3261, 0.1903, 0.6048], ["O", 0.3992, 0.6431, 0.7123], ["O", 0.6146, 0.4062, 0.7726], ["O", 0.0472, 0.8832, 0.7397], ["Nb", 0.7051, 0.099, 0.6995], ["O", 0.9895, 0.5882, 0.9148], ["O", 0.5609, 0.6395, 0.6741], ["P", 0.2933, 0.8924, 0.6259], ["O", 0.1507, 0.3504, 0.6062], ["O", 0.1544, 0.0103, 0.9256], ["O", 0.2543, 0.2605, 0.8104], ["P", 0.4176, 0.0021, 0.7872], ["O", 0.9969, 0.495, 0.9668], ["O", 0.6494, 0.2052, 0.8339], ["Nb", 0.075, 0.7895, 0.7645], ["O", 0.6345, 0.707, 0.9104], ["O", 0.8528, 0.2798, 0.9194], ["P", 0.198, 0.1082, 0.6263], ["O", 0.7053, 0.4864, 0.9203], ["O", 0.3282, 0.4514, 0.7548], ["O", 0.863, 0.1039, 0.7256], ["P", 0.861, 0.1483, 0.9309], ["O", 0.5482, 0.1048, 0.7701], ["Nb", 0.6908, 0.625, 0.9381], ["O", 0.6757, 0.8331, 0.6056], ["O", 0.0112, 0.1724, 0.9244], ["O", 0.0303, 0.329, 0.8096], ["O", 0.1717, 0.8188, 0.6035], ["O", 0.8035, 0.4093, 0.7456], ["Nb", 0.6838, 0.5478, 0.6905], ["O", 0.7976, 0.025, 0.8141], ["O", 0.3447, 0.6721, 0.6036], ["O", 0.5238, 0.9758, 0.8725], ["O", 0.8152, 0.1353, 0.6057], ["O", 0.3273, 0.1825, 0.9656], ["Nb", 0.5354, 0.249, 0.7416], ["O", 0.6261, 0.8228, 0.9658], ["O", 0.8782, 0.1861, 0.8522], ["P", 0.8614, 0.0394, 0.8438], ["O", 0.4658, 0.7008, 0.8671], ["O", 0.669, 0.0919, 0.6625], ["O", 0.2972, 0.0586, 0.8533], ["O", 0.6892, 0.3657, 0.6081], ["O", 0.2873, 0.7958, 0.6479], ["Nb", 0.3127, 0.636, 0.7508], ["Nb", 0.2035, 0.3643, 0.7841], ["Nb", 0.186, 0.0689, 0.8235], ["O", 0.7655, 0.9162, 0.8632], ["O", 0.0217, 0.5007, 0.6032], ["O", 0.8231, 0.4078, 0.7987], ["O", 0.3534, 0.6934, 0.967], ["O", 0.4664, 0.8165, 0.9233], ["O", 0.8329, 0.3049, 0.6994], ["O", 0.1805, 0.3337, 0.9661], ["Nb", 0.7338, 0.9907, 0.6358], ["O", 0.9085, 0.7966, 0.9289], ["Nb", 0.4772, 0.0538, 0.8442], ["O", 0.1228, 0.6532, 0.7413], ["Nb", 0.9752, 0.4898, 0.7115], ["O", 0.6795, 0.5084, 0.6499], ["O", 0.3553, 0.1819, 0.7459], ["Nb", 0.2112, 0.2184, 0.9378], ["O", 0.5294, 0.5261, 0.9646], ["O", 0.8208, 0.6461, 0.9693], ["O", 0.4422, 0.9786, 0.6082], ["O", 0.7426, 0.0114, 0.9189], ["Nb", 0.0788, 0.4368, 0.6373], ["Nb", 0.8667, 0.4524, 0.9358], ["O", 0.0581, 0.0156, 0.607], ["O", 0.4975, 0.5263, 0.607], ["P", 0.4876, 0.8264, 0.9539], ["O", 0.8289, 0.1895, 0.7716], ["O", 0.2936, 0.887, 0.7701], ["O", 0.543, 0.8277, 0.6469], ["O", 0.4696, 0.7775, 0.7625], ["O", 0.0315, 0.3698, 0.739], ["O", 0.2247, 0.5508, 0.7872], ["O", 0.0029, 0.984, 0.9668], ["O", 0.0106, 0.0452, 0.8417], ["O", 0.0582, 0.1881, 0.7641], ["O", 0.4973, 0.967, 0.966], ["P", 0.556, 0.7158, 0.7021], ["P", 0.0438, 0.896, 0.945], ["O", 0.1227, 0.8331, 0.9638], ["O", 0.6223, 0.8787, 0.7019], ["O", 0.3297, 0.3317, 0.9136], ["O", 0.2843, 0.5187, 0.6506], ["O", 0.843, 0.1529, 0.964], ["Nb", 0.5893, 0.8314, 0.8883], ["O", 0.8684, 0.5948, 0.7004], ["O", 0.4557, 0.9295, 0.8118], ["O", 0.9632, 0.2706, 0.6507]]}, "definitions": "The barrier for holes is the channel's valence edge less the insulator's, and that for electrons is the insulator's conduction edge less the channel's. By our own rule, the glass's valence edge passes over one filled level for every 20 anions, which in oxides usually puts it 0.2 to 0.7 eV under the highest, and with nitrogen can put it further. Its conduction edge passes over up to as many empty levels that are spread over fewer than ten atoms.", "run_times": ["r²SCAN and HSE06 on the channel's crystal (8 atoms): 8 s on 16 vCPUs (Intel Xeon).", "melt, quench and vibrations of the glass with PET-MAD, 6 runs (105 atoms): 1,366 to 2,475 s each on 4 vCPUs (AMD EPYC).", "r²SCAN relaxation of the glass in the DFT code, 6 runs (105 atoms): 176 to 1,262 s each on 16 vCPUs (AMD EPYC, Intel Xeon).", "levels of the glass in the DFT code, once with HSE06 and twice with dielectric-dependent PBE0, 6 runs (105 atoms): 277 to 709 s each on 16 vCPUs (AMD EPYC, Intel Xeon).", "melt and quench of the insulator on the channel with PET-MAD, 10 runs (278 atoms): 861 to 1,736 s each on 16 vCPUs (AMD EPYC, Intel Xeon).", "r²SCAN relaxation of the stack in the DFT code, 10 runs (374 atoms): 336 to 1,596 s each on 16 vCPUs (AMD EPYC, Intel Xeon)."]}